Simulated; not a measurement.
{"formula": "Sc3Ga2Al", "space_group": "P4/mmm", "property": "electric field gradients and quadrupole couplings", "method": {"name": "r²SCAN", "program": "dft", "known_error": "In our tests on 74 crystals, 83 quadrupole couplings of various elements lay typically 10% from the measured ones, and within 25% four times in five, though small ones can be far off."}, "notes": ["The gradients are for atoms at rest. Vzz is the tensor's principal value of largest size. A coupling is the size of eQVzz/h, for the isotope's tabulated quadrupole moment Q (Stone, IAEA, INDC(NDS)-0833, 2021). A site's number counts its element's sites in the structure's order."], "caution": "Some of these results are doubtful; see the notes after them.", "values": {"sites": {"Sc1": {"Vzz_1e21_V_per_m2": -0.07, "asymmetry": 0.0, "isotope": "45Sc", "quadrupole_coupling_size_MHz": 0.382, "highest_NQR_line_MHz": 0.082}, "Sc2": {"Vzz_1e21_V_per_m2": 0.05, "asymmetry": 0.0, "isotope": "45Sc", "quadrupole_coupling_size_MHz": 0.272, "highest_NQR_line_MHz": 0.058}, "Ga": {"Vzz_1e21_V_per_m2": -0.23, "asymmetry": 0.0, "isotope": "69Ga", "quadrupole_coupling_size_MHz": 0.95, "highest_NQR_line_MHz": 0.475}, "Al": {"Vzz_1e21_V_per_m2": 0.08, "asymmetry": 0.0, "Vzz_axis": "along c", "isotope": "27Al", "quadrupole_coupling_size_MHz": 0.275, "highest_NQR_line_MHz": 0.083}}}, "structure": {"cell": {"a": 3.343, "c": 10.093}, "sites": [["Sc", "1a", 0, 0, 0], ["Sc", "2g", 0, 0, 0.3295], ["Ga", "2h", 0.5, 0.5, 0.166], ["Al", "1d", 0.5, 0.5, 0.5]], "relaxed_in": "r²SCAN", "starting_structure": "a calculated one from the Alexandria database"}, "ground_state": {"method": "r²SCAN", "program": "dft", "energy_above_hull_meV_per_atom": 55, "magnetic_order": "none"}, "notes_on_the_results": {"notes": ["By Löwdin's projections, Al's p orbital along the axis of Vzz holds 0.81 electrons, and the two across it 0.83 each on average. These counts move charge from anions to cations, so they compare only between sites with like neighbours, and to about 0.03 electron. In our tests an imbalance of under 0.2 electron followed the gradient poorly.", "At Sc1, Sc2 and Ga, a coarser mesh of k-points may change the gradient by up to a quarter, or by 0.04 × 10²¹ V/m² where it is small."]}, "run_times": {"this_property": ["r²SCAN single point with electric field gradients (6 atoms, 3,468 k-points): 9 s on 16 vCPUs (AMD EPYC).", "r²SCAN single point with electric field gradients (6 atoms, 1,600 k-points): 19 s on 4 vCPUs (AMD EPYC).", "r²SCAN single point (6 atoms, 768 k-points): 12 s on 4 vCPUs (AMD EPYC).", "Together these used 4.5 vCPU-minutes."]}}